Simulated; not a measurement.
{"formula": "TlBaPaS4", "space_group": "I4mm", "property": "spin–orbit splittings at the band edges", "method": {"name": "r²SCAN with spin–orbit coupling", "program": "dft", "known_error": "In our tests on 11 semiconductors with no atom heavier than tellurium, r²SCAN's split-off energies were typically 5% under the measured ones (in Carrier and Wei, arXiv:cond-mat/0403409), while its gaps are usually too narrow, and its spin splittings have had only one test against measurement (Sakano et al., arXiv:1205.3005)."}, "notes": ["The bands, and so the gap, were made self-consistent with spin–orbit coupling, with no atom moved.", "Coordinates of k are in the reciprocal axes of the conventional cell.", "The remaining notes are on the crystal's structure and ground state.", "Few compounds of Pa have been made, so a missing competing phase is likelier than usual.", "The gap in r²SCAN+rVV10 is typically 20 to 30% too narrow, by our tests.", "With spin–orbit coupling a gap in r²SCAN+rVV10 is usually too narrow, so it needn't be nearer the real one than the gap without."], "structure": {"cell": {"a": 5.215, "c": 15.725}, "sites": [["Tl", "2a", 0, 0, 0], ["Ba", "2a", 0, 0, 0.2891], ["Pa", "2a", 0, 0, 0.6451], ["S", "2a", 0, 0, 0.4835], ["S", "2a", 0, 0, 0.8112], ["S", "4b", 0, 0.5, 0.1559]], "relaxed_in": "r²SCAN+rVV10", "starting_structure": "a calculated one from the Alexandria database"}, "values": {"r²SCAN_gap_without_the_coupling_eV": 1.74, "r²SCAN_gap_with_the_coupling_eV": 1.51, "valence_top_at": "zone-boundary point k = (0.5, 0.5, 0)", "conduction_bottom_at": "zone-boundary point k = (0.5, 0.5, 0)", "valence_spin_splitting_meV": 0, "valence_spin_splitting_coefficient_α_eV_Å": 0.05, "conduction_spin_splitting_meV": 0}, "ground_state": {"method": "r²SCAN+rVV10", "program": "dft", "energy_above_hull_meV_per_atom": 47, "magnetic_order": "none"}, "notes_on_the_results": {"notes": ["Without the coupling, neither edge is a threefold level that lies clear of the other bands, so no split-off energy is given.", "Spins at the valence edge: the band's two branches lie within 1 meV of each other. Near the zone-boundary point k = (0.5, 0.5, 0) they part by 2αk, with a linear coefficient α of 0.05 eV Å along [1 1 0], under 0.05 along [1 −1 0], and next to nothing at right angles to both. The spins mix Rashba's pattern with Dresselhaus's. Their component along any one axis makes up at most 87% of their squared length, with each direction of k weighted by its splitting squared. The points that are equivalent to it, or nearly, have other axes, and over them all the share is 50%. Rashba's pattern makes up 84% of the spins' squared length, with the same weights.", "Spins at the conduction edge: the band's two branches lie within 1 meV of each other. The edge is a valley away from the k-points at which time reversal makes them meet, so it has no linear coefficient."]}, "run_times": {"this_property": ["r²SCAN single point, 2 runs (7 atoms): 9 s (36 k-points) and 15 s (200 k-points) on 4 vCPUs (Intel Xeon).", "r²SCAN single point with band energies, 2 runs (7 atoms, 36 k-points): 6 s (bands at 16 k-points) and 20 s (bands at 50 k-points) on 4 vCPUs (Intel Xeon).", "r²SCAN+SOC single point with band energies (7 atoms, 36 k-points, with a search for the band edges over many further k-points): 28 s on 16 vCPUs (Intel Xeon).", "Together these used 11 vCPU-minutes."]}}